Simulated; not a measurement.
{"formula": "GaAs", "space_group": "F-43m", "property": "point defect", "of": {"defect": "Zr on Ga's site"}, "method": {"name": "DD-RSH-CAM supercell at one k-point, with the atoms relaxed from where r²SCAN left them after a search in PBEsol, and corrected for its size, with r²SCAN's changes of energy in a larger supercell of 128 atoms", "program": "VASP 6.6.1, with our DFT code for the band gap and the permittivities, and pydefect 0.10.1 for the correction", "known_error": "Seventeen donors' levels were 0.19 eV from measured ones on average, but the six deeper than 0.1 eV were 0.4 off and the worst 1.7; those tests had no larger supercell and no relaxation in the hybrid. This method failed a later check on impurities of many sorts, though it would have passed without the cases in Ge. It missed 6 of 24 measured levels, and we allowed at most a fifth. With each missed one put at a band edge, it was off by 19% of the gap on average, and a guess of mid-gap by 28%. That leaves out 82 more, which it hadn't settled or hadn't been run for. Of the 17 in hosts other than Ge it missed 3, and was off by 14%, against that guess's 25%."}, "notes": ["Where Zr has a partly filled d or f shell, its levels are less sure, since its starting structures and spins come from semilocal functionals, and a hybrid too can misplace such a shell.", "Only the nearest neighbours are listed, so longer bonds may be left out."], "structure": {"cell": {"a": 5.666}, "sites": [["Ga", "4a", 0, 0, 0], ["As", "4c", 0.25, 0.25, 0.25]], "relaxed_in": "r²SCAN", "starting_structure": "a measured one from the Crystallography Open Database"}, "values": {"host_band_gap_eV": 1.53, "stable_charges": [1, 0], "transition_levels": [{"charges": "+1/0", "above_valence_band_eV": 1.17, "below_conduction_band_eV": 0.35}], "capture_of_a_carrier": {"charge_before": 0, "captures": "hole", "zero_phonon_line_eV": 1.17, "relaxation_energy_eV": 0.12, "mean_phonon_energy_meV": null, "huang_rhys_factor": null, "classical_barrier_to_nonradiative_capture_eV": null, "emission_peak_if_radiative_eV": 1.06, "emission_width_at_300_K_eV": 0.18}}, "ground_state": {"method": "r²SCAN", "program": "our DFT code", "energy_above_hull_meV_per_atom": 0, "magnetic_order": "none"}, "notes_on_the_results": {"notes": ["Charges from +1 to −3 were calculated, in a supercell of 54 atoms whose images lie 12.0 Å apart. There, at one mean-value k-point, away from Γ, VASP relaxed 22 defect structures with PBEsol, and then, with r²SCAN, the best at each charge that the defect held. A relaxation stops, often at its first step in the second functional, once it is predicted to gain under 4 meV more in the first or 8 meV in the second, and that gain is counted. One that runs out of steps may have up to 50 meV left. The size correction (after Kumagai and Oba) uses a static permittivity of 13.6.", "VASP then relaxed the perfect cell and six of the defect's structures in DD-RSH-CAM, on the same lattice. The perfect cell's atoms hardly moved. The valence-band top is the perfect cell's highest level, moved by r²SCAN's step from its k-point to the true top, and the gap of 1.5 eV is DD-RSH-CAM's by our DFT code. DD-RSH-CAM's share of exact exchange falls from 100% at short range to 9% at long range, which is the inverse of the crystal's electronic permittivity, and is half way between at 0.4 Å.", "With r²SCAN, VASP also relaxed the states that are stable or nearly so in a larger supercell, of 128 atoms whose images lie 16.0 Å apart, and corrected them likewise. That changed their energies by −0.05 eV at +1 and −0.08 eV at 0. DD-RSH-CAM wasn't run in that cell, and its energies at those charges are given the same changes.", "As the Fermi level rises through the gap, the defect's charge goes from +1 to 0. (+1/0) lies 1.17 eV above the valence-band top and 0.35 eV below the conduction-band bottom. No negative state was found to be stable in the gap (though the crossing (0/−1) lies only 0.39 eV inside the conduction band).", "Counting from the valence-band top, the study from r²SCAN's energies, in HSE06's gap of 1.4 eV, has (+1/0) at 1.05 eV. That puts (+1/0) 0.31 eV below HSE06's conduction-band bottom.", "At a charge of +1, it has 4 As at 2.58 Å, where Ga had 4 As at 2.45 Å. At a charge of 0, with one unpaired electron and 78% of the atoms' spin on one Zr, it has 4 As at 2.59 Å, where Ga had 4 As at 2.45 Å.", "The defect's own relaxation in DD-RSH-CAM gained 0.02 eV at +1, 0.00 eV at 0, 0.01 eV at −1, 0.01 eV at −2 and 0.02 eV at −3.", "At a charge of 0 the defect can capture a hole from the valence-band top, which frees 1.17 eV. The atoms then move, by 1.4 amu^½ Å in mass-weighted distance, and give 0.12 eV to phonons, so the emission peaks at 1.06 eV. Of that relaxation, 0.04 eV is the correction for the cell's size, mostly for the ions' polarisation beyond it. The motion and its forces are only those within the cell. They relax too little within the cell for the phonons' energy to be told from noise, but by a classical estimate the band is 0.18 eV wide at half its height at 300 K. As it came, that energy is 27 meV, for a Huang–Rhys factor of 4.3, which is only for information. The two states' parabolas cross 2.4 eV up, which is the classical barrier to capture without light. Any error in DD-RSH-CAM's gap passes into these energies. This isn't the light of a transition within Zr's own d or f shells, which wasn't calculated. With so little relaxation the barrier can't be told from noise either. This hybrid's light wasn't checked against measurement.", "The functionals r²SCAN, HSE06 and DD-RSH-CAM agree that this defect can turn positive (a donor level), and that it is stable at a charge of +1 and 0. A level counts here however deep it is, and needn't dope the crystal. The one level that can be compared is (+1/0): r²SCAN, HSE06 and DD-RSH-CAM put it 78%, 83% and 76% of the way up their gaps, and differ by 7% of the gap. These results aren't independent: each hybrid starts from r²SCAN's structures and spins and tries no other charge, and r²SCAN takes HSE06's band edges.", "Across a series of dopants on Ga's site in this crystal, r²SCAN, HSE06 and DD-RSH-CAM mostly agree on the trend of the levels that all three give as values. Among 19 dopants, 142 pairs of those levels have the same charges and lie at least 5% of the gap apart in some functional, and all three put 128 of these pairs in the same order. That leaves out any level that one of them doesn't settle, on which they may agree less. On whether a dopant can turn positive, negative, both or neither anywhere in the gap, they agree for 26 of the 29 whose stable charges all three give.", "The remaining notes are on the crystal's structure and ground state.", "At its size, the gap in r²SCAN is typically 20 to 40% too narrow, by our tests, and can be under half the real one."]}, "run_times": {"this_property": ["Our DFT code, r²SCAN DFPT permittivity and Born charges with their ground state (2 atoms, 8×8×8 k-mesh, further k-points of its own for the field's response): 8 s on 4 vCPUs (Intel Xeon).", "Our DFT code, RPA@r²SCAN dielectric matrix at one q-point with its ground state (2 atoms, 2×2×2 k-mesh, 408 empty bands, 150 eV screening cutoff): 3 s on 4 vCPUs (Intel Xeon).", "Our DFT code, DD-RSH-CAM single point (2 atoms, 7×7×7 k-mesh): 7 s on 16 vCPUs (Intel Xeon).", "Our DFT code, DD-RSH-CAM's screened stand-in single point with band energies (2 atoms, 7×7×7 k-mesh, bands at 1 k-point): 9 s on 16 vCPUs (Intel Xeon).", "Our DFT code, r²SCAN single point (2 atoms, 6×6×6 k-mesh): 3 s on 4 vCPUs (AMD EPYC).", "Our DFT code, HSE06 single point with band energies (2 atoms, 7×7×7 k-mesh, bands at 1 k-point): 8 s on 16 vCPUs (AMD EPYC).", "Our DFT code, r²SCAN single point with band energies (2 atoms, 7×7×7 k-mesh, bands at 4 k-points): 4 s on 4 vCPUs (AMD EPYC).", "Our DFT code, r²SCAN DFPT Γ-point phonons, permittivity and Born charges with their ground state (2 atoms, 8×8×8 k-mesh, further k-points of its own for the field's response): 16 s on 4 vCPUs (Intel Xeon).", "pydefect, finite-size charge corrections, 39 runs: 1 to 3 s each on 4 vCPUs (AMD EPYC), summing to 81 s.", "Its runs, timed or not, include those on the perfect crystal, and the semilocal search for the defect's structures."]}}